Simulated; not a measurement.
{"formula": "Ba3V2O7", "space_group": "I4/mmm", "property": "barrier to an ion's migration", "of": {"ion": "Ba", "charge": 2, "mechanism": "vacancy", "path": "the easiest"}, "method": {"name": "r²SCAN+U (U = 1 eV on V) in a supercell, on paths from nudged elastic bands in the learned potential PET-OMat", "program": "The DFT code, with UPET 0.3.1 and ASE 3.30 for the paths", "known_error": ""}, "notes": ["The barrier is the least energy, above the lowest form of one isolated vacancy, at which the hops that were found join into an endless path. The energy to make the vacancy, its binding to other defects, and zero-point motion are left out.", "The supercell has 48 atoms and repeats every 8.1 Å, with the crystal's lattice held. The vacancy is made by removing Ba²⁺, against a uniform background charge, so no polaron goes with it.", "The potential's own figures and the size corrections come from structures that the learned potential PET-OMat relaxed and DFT didn't. The potential was trained on PBE, and has no notion of charge.", "Each energy has its own size correction, for the strain between the defect and its periodic copies, which the potential finds in a cell of 288 atoms. By a sum over point charges, the charge's interaction with its copies makes the barrier too high by about 0.7 eV divided by the static permittivity, which wasn't calculated.", "An element's sites are numbered in the order in which the structure lists them.", "The search follows a limited number of forms and hops, and can miss a lower path.", "Fixed settings of the search for hops, unless a run says otherwise: BFGS relaxes the defect's forms to 0.015 eV/Å or for 150 steps, whichever comes first. Each hop is first relaxed halfway along, in up to 5 of the roomiest ways past the atoms in between. Only hops that may bear on a barrier, and a few more, get a band, by one of those ways. Another way gets one only if its middle lies below that band's top, so a lower way can be missed. A band starts with 5 to 9 images between its ends, and has springs of 1 eV/Å² and the improved tangent. FIRE moves it to 0.3 eV/Å or for 25 steps, and then, with its top image climbing and looser limits for the others, to 0.04 eV/Å or for 80 steps. A band that passes a resting place is split there. A top image that hasn't settled is then moved on its own, by BFGS. A hop is given up if its ends relax to other places, if over 0.12 eV/Å is left on its top image, or if an atom jumps over 2.2 Å between images. In a larger cell BFGS relaxes each form and saddle to 0.01 eV/Å or for 110 steps, with a saddle kept from moving along its unstable mode, or along its band if none is found. It counts as lost there if its fastest atom's distance to one of its 4 nearest neighbours changes by over 0.3 Å. Any band still running 120 minutes into the search is stopped, and so is any relaxation at 180 minutes.", "Fixed settings of the denser bands in PET-OMat: up to 12 hops that still have no saddle, and may decide the easiest path or the barrier that was asked for, get such bands from two starts, and keep the lower. Those have 7 to 35 images between their ends, whatever number the run has set, and springs of 5 eV/Å². FIRE moves them whole for up to 250 steps, and only then do their top images climb, by BFGS. They are given up 220 minutes into the search, and in this potential the search's other two limits on time are 180 minutes longer than usual.", "Fixed settings of DFT's correction of a hop: it takes up to 10 quasi-Newton steps, which start from the potential's force constants and move no atom over 0.2 Å. They end once the next is predicted to change the energy by under 0.02 eV, or 0.06 after the last that is allowed, and that change is added. A saddle whose first forces reach 0.15 eV/Å (rms) is also tested by a step off it, if any step is left.", "The remaining notes are on the crystal's structure and ground state.", "r²SCAN+U can choose the wrong magnetic order, or give one to a crystal that really has none.", "A U can give moments to a compound with one d electron that really has none, as it does the metal SrVO₃, and VO₂, whose ions really pair."], "caution": "Some of these results are doubtful; see the notes after them.", "values": {"barrier_eV": 2.41, "path_crosses_the_crystal": "in the ab plane", "hops_calculated_in_DFT": [{"between": "Ba2 and Ba2", "length_Å": 4.08, "saddle_above_the_lowest_form_eV": 2.41}, {"between": "Ba2 and Ba2", "length_Å": 4.03, "direction": "along a", "saddle_above_the_lowest_form_eV": 2.56}], "neighbours_of_the_moving_ion": {"at_the_limiting_saddle": "3 O at 2.38 to 2.78 Å, 3 more O at 2.92 to 3.26 Å and 3 V at 3.53 to 3.99 Å", "nearest_other_atom_there": "Ba at 3.29 Å", "nearest_O_there_had_they_not_moved": "2.06 to 2.95 Å", "nearest_O_when_it_is_on_its_lattice_site": "9 at 2.69 to 2.85 Å"}, "size_correction_in_the_barrier_eV": 0.17, "by_the_learned_potential_alone": {"barrier_eV": 2.54, "energies_along_the_limiting_hop_without_size_correction_eV": [0.03, 0.36, 1.26, 2.04, 2.3, 2.02, 1.29, 0.41, 0.03], "limiting_hop_bows_by_Å": 0.6}}, "structure": {"cell": {"a": 4.03, "c": 20.74}, "sites": [["Ba", "2a", 0, 0, 0], ["Ba", "4e", 0, 0, 0.1796], ["V", "4e", 0, 0, 0.4054], ["O", "2b", 0, 0, 0.5], ["O", "4e", 0, 0, 0.3169], ["O", "8g", 0, 0.5, 0.0938]], "relaxed_in": "r²SCAN+U (U = 1 eV on V)", "starting_structure": "a calculated one from the Open Quantum Materials Database"}, "ground_state": {"method": "r²SCAN+U", "program": "dft", "energy_above_hull_meV_per_atom": 52, "magnetic_order": "antiferromagnetic"}, "notes_on_the_results": {"notes": ["Those differ slightly, which adds to the error of any difference between the runs, and can by itself fail a check.", "In PET-OMat the perfect supercell is slightly unstable: relaxed from small random shifts, its atoms end up to 0.10 Å from their sites, and its energy falls by 1.5 meV per atom, or 0.07 eV in all. The hops are those of the distorted supercell, with one of each kind standing for the rest, though sites that should be alike differ by 0.02 eV.", "As the potential relaxes it, without DFT, the vacancy is lowest at Ba2. It is 0.97 eV higher at Ba1.", "The supercell's net moment is 0.0 μB with the vacancy at rest, and 0.0 at the saddle. Each was started from one pattern of spins, and other states of the spins or orbitals, which weren't searched, could shift the barrier.", "On the potential's vacancy and saddle, r²SCAN+U found forces of 0.59 eV/Å (rms). Relaxing them in r²SCAN+U moved atoms by up to 0.16 Å. That took 10 steps for the vacancy and 3 steps for the saddle.", "Of 5 candidate hops, the potential has a finished band for 4. The search dropped 1 of the 5 beforehand, for lying over about 5 eV halfway or for sliding to another resting place. With no correction for the cell's size, it has the limiting hop's top at 2.30 eV. The lowest hops that this calculation left to the potential are one from Ba2 to Ba1, of 3.72 Å along c, with its top at 4.91 eV; one from Ba2 to Ba1, of 5.49 Å in the ac plane, at 6.57 eV by a path that bows 2.6 Å.", "Joining hops into one network in all three directions takes 4.15 eV without a size correction, by a calculation that rests partly on structures which only the potential relaxed.", "To the potential this lattice is squeezed, with a mean pressure of 4.8 GPa, which can shift its own values. PET-OMat learned the oxides and fluorides of V with a Hubbard U. PET-OMat takes no spins as input, and learned mostly from parallel ones.", "In the supercell the potential has 2.30 eV for the saddle that limits its own easiest path, and on the same structures, with no atom moved, a second potential, MACE-MPA-0, has 2.08 eV.", "The remaining notes are on the crystal's structure and ground state.", "The lowest calculated mixture of competing phases rests on the fitted energy of V, with which that metal's compounds are usually off by 0.1 eV for each of its atoms, and seldom by over 0.3. Alloys and other metal-rich compounds of V are left out in r²SCAN+U, and one of them might lower the mixture."]}, "run_times": {"this_property": ["The learned potential PET-OMat, relaxations and nudged elastic bands for a vacancy's hops, then single points of the smaller cell in MACE-MPA-0 (47 atoms, at least 4 paths, minima and saddles relaxed again with 287 atoms): 20 min on 16 vCPUs (AMD EPYC).", "The learned potential PET-OMat, finite-difference Hessian to precondition DFT's steps, 3 runs (47 atoms): 24 to 31 s each on 4 vCPUs, summing to 83 s.", "r²SCAN+U single point, 9 runs (47 atoms, 9 k-points, spin-polarised, charged cell): 41 s to 1.8 min each on 16 vCPUs (AMD EPYC), summing to 10 min.", "r²SCAN+U single point, 14 runs (47 atoms, 9 k-points, spin-polarised, charged cell): 73 s to 4.8 min each on 16 vCPUs, summing to 33 min.", "Together these used 17 vCPU-hours."]}}